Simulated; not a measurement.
{"title": "A matched pair for the selective deposition of Co: CoCp₂, with Hacac as the inhibitor, on Cu(111) and on SiOCH", "precursor": "CoCp₂ [bis(cyclopentadienyl)cobalt]", "inhibitor": "Hacac [acetylacetone (enol)]", "co-reactant": "H₂ [hydrogen]", "series": ["Selective deposition: each precursor, after Hacac [acetylacetone (enol)], on two surfaces. The first is bare Cu(111), and the second is methylated amorphous SiO₂ (a model of SiOCH), with 2.8 Si–CH₃ and 1.4 OH per nm²", "Selective deposition: CoCp₂ [bis(cyclopentadienyl)cobalt], after each inhibitor, on two surfaces. The first is bare Cu(111), and the second is methylated amorphous SiO₂ (a model of SiOCH), with 2.8 Si–CH₃ and 1.4 OH per nm²"], "method": "Plane-wave PAW DFT, on periodic slabs. Learned potentials quenched any glass and proposed the poses and paths, and r²SCAN+rVV10 refined the lowest, so it gives the structures, bond lengths and charges. The other functionals' energies are single points on those structures, with hybrids only where the slab has a gap. A lower pose or path may exist, and only a few sorts of first reaction were searched. On a layer those were up to three sorts at what is left of the surface, and one attack on the inhibitor.", "known_errors": "Such calculations failed our test of whether they predict a measured selectivity. A kinetic rule, which we fixed beforehand, turned their energies into a call of growth on one surface, on the other, or with no selectivity. It was right for 22 of 50 published cases (44%), where always saying “no selectivity” is right for 25. Of the 25 selective cases it got 6 and had 3 backwards, and it called 9 of the other 25 selective. Where all the functionals agreed it was right for 19 of 38. On 24 further cases it got 11, as does that same guess. This tests the slabs, the energies and that rule together, and says nothing of any one energy's accuracy. The simpler comparisons of rates that are given here weren't tested themselves, and neither they nor the methods' agreement should be read as a forecast of whether or where a film grows. Each surface is one small, ideal patch, which is taken to stay as it is. A rate is that of the most reactive site that was found, however scarce, so a face with few such sites can seem as reactive as one with many. Steps, grain boundaries, dirt, later reactions, the precursor's decomposition in the gas and the growth of nuclei are left out, so a ratio of first steps' rates isn't a film's selectivity. This method's transition states missed our check against measurements: r²SCAN+rVV10 put 18 of 19, mostly of small molecules on silicon and metals, lower against the gas than experiments do, and was off by 0.38 eV on average (76% of their mean size, or 3.7 decades in a rate at 250 °C), and rev-vdW-DF2 by 0.30 eV (59%). A second check judged r²SCAN+rVV10's mean errors by pass marks that we fixed beforehand. Its measurements are mostly of small molecules, and its desorptions mostly of weakly bound ones, near 200 K. The 55 free-energy barriers to desorption from metals were 22% off, mostly too high, which passes, but is no better than guessing one value for all (rev-vdW-DF2 was 30% off, mostly too low, and misses). Without Au and Ag r²SCAN+rVV10's error is 32%, which would miss. The 31 on bare oxides and graphite were 18% off, which passes (rev-vdW-DF2 was 29% off, and misses). The 20 prefactors of desorption were 1.5 decades off, mostly too high, which only just passes, but is no better than guessing one value for all. The 16 free-energy barriers to a first reaction on metals were 26% off, mostly too low, which misses (rev-vdW-DF2 was 26% off, mostly too low, and misses). The 14 free-energy barriers to a layer's decomposition on metals were 51% off, mostly too high, which misses, and is no better than guessing one value for all (rev-vdW-DF2 was 50% off, and misses). The worst was four times too high, in a perfect layer that left its fragments no free site, and 3 more layers gave no value. The 10 chances that a precursor reacts at a collision were 4.2 decades off, too high in 8, which misses, and is no better than guessing one value for all (rev-vdW-DF2 was 4.0 decades off, too high in 8, and misses). About half of those references are our estimates from the dose that saturates a face, whereas the calculation is for its best site. The 12 chances that H₂ or CH₄ reacts at a collision with a metal were 1.6 decades off, too high in 12, which passes (rev-vdW-DF2 was 1.0 decades off, too high in 10, and passes). The 43 full layers' densities were 27% off, which misses. On metals the outcome was right for 42 of 43 molecules that react on heating, and 18 of 27 that leave whole, which misses. Another 5 of its slowest cases hadn't ended. No rate was checked for a precursor of Mo, Ru or Hf, on a native oxide, or for any precursor on a layer. The SiOCH slab may not be in its lowest form. ", "definitions": "Energies are electronic ones, in eV, with no zero-point term. A binding energy, a top and a reaction energy count from the surface and the molecule apart, and are negative where they lie lower. A reaction's top is its highest saddle, or what stands in for one, and its products may lie higher still. Its barrier is that top above the whole molecule's bound state, as it's given. No barrier was searched between that state and the gas or a path's start, so the desorption barrier is taken as the binding's size. A reaction's values are those of the site where its path was followed, and its product may lie lower at another. A table of the fastest reaction's rates takes each method's own fastest at each temperature. But on a layer each reaction's way in from the gas was followed too, and gives the top where it's the harder step. A layer's loss counts from the intact layer, with any co-reactant apart. It's that of one of the better-held molecules, so a weaker one may go sooner, and the last ones later. A method that has no value for it is given r²SCAN+rVV10's in the fates. Those and the uptakes are a freshly dosed layer's, before any co-reactant. A star marks what is bound to the surface, and ·H a molecule or ligand that has taken up a hydrogen.", "rates": {"about": "Rates are by transition-state theory, from each named method's energies on r²SCAN+rVV10's structures, with a value for each temperature. The spread is the range of the methods' logarithms. rev-vdW-DF2 and optB88-vdW are close kin, so their agreement shows little. Gases are ideal, with their translation, rigid rotation, symmetry number and spin. Calculated vibrations are r²SCAN+rVV10's harmonic ones, of the whole molecule and of the surface's light atoms that it engages. A small imaginary one counts as real, and any under 50 cm⁻¹ is raised to that. Estimated vibrations come from a rule of ours, which turns a gas's rigid motions into soft vibrations and is fitted to calculated ones, so their prefactors are only typical ones. On 919 calculated states, most of them outside that fit, it misses the free energy's thermal part by 12% on average (about 13-fold in a rate at 280 °C), and by far more with bulky ligands, so it's shifted to match a like calculated state where there is one. For a bulky precursor that is bonded or reacting on an insulator's layer, that shift instead comes from fits of ours to how tightly its structure is held, made on about 4,000 calculated states. With each face left out in turn, they miss those states' thermal part by 5% on average (about threefold in a rate at 250 °C). They're less sure in the most crowded states, and at a top that is no saddle. On a conductor's layer the same fits are used, and are less sure, since they were made on insulators. They're corrected there by half of their mean miss on the clean face, for that precursor or else for others. Every site is taken to cover 0.2 nm², to match the calculated one, to ignore its neighbours and to trap each molecule that strikes it while it's empty. Desorption follows from that by detailed balance. “At once” marks a constant over kT/h, about 10¹³ s⁻¹, where this theory fails and no spread is given. A reaction's rate is how fast an unreacted site is converted for good, if that were its only reaction. A product can fall back until its by-product leaves, or until a further step uses it up, which is assumed to take a second. Only the time that a site spends unreacted is counted, so a rate can exceed that step's. A layer's group that leaves as a molecule counts as lost only once it's in the gas. An H atom that splits off an arriving molecule on a metal is assumed not to return. The rate includes the wait for a molecule, so it can't exceed the collisions, and methods that all reach that limit may still differ on the barrier. Tunnelling, other conformers and a weakly bound molecule's free gliding are left out, so the spread isn't the whole error. These are single steps on an ideal face, and not rates of growth.", "celsius": [150, 250, 350], "pressures_Pa": {"precursor": 10, "inhibitor": 100, "co-reactant": 100}}, "surfaces": {"Cu(111)": {"is": "bare Cu(111)", "work_function_eV": {"r²SCAN+rVV10": 4.93}}, "SiOCH": {"is": "methylated amorphous SiO₂ (a model of SiOCH), with 2.8 Si–CH₃ and 1.4 OH per nm²", "note": "This is one patch of 1.5 nm² of one glass, whose sites differ from each other and from other patches'. It has strained small rings, and hollows about 5 Å deep. Its methyls are all on top, where a real low-k film also has them inside, and often pores.", "slab's_band_edges_from_the_vacuum_eV": {"r²SCAN+rVV10": {"highest_filled": -7.73, "lowest_empty": -1.43}, "HSE06-D3(BJ)": {"highest_filled": -8.57, "lowest_empty": -1.24}}}}, "precursor_on_the_clean_surfaces": {"Cu(111)": {"cell": "0.88 nm², 64 atoms before the gas, 4×4 k-points and 510 eV", "whole_molecule": {"held_by": "no bond or hydrogen bond, going by distances", "shortest_distances_Å": {"its C to the face's Cu": 2.84}, "bader_charge_of_the_bound_molecule_e": 0.29, "binding_energy_eV": {"r²SCAN+rVV10": -1.14, "rev-vdW-DF2": -1.07, "optB88-vdW": -1.14, "spread": "0.07 eV (6%)"}, "vibrations": "calculated", "desorption": {"log10_prefactor_per_second_at_250_C": 17.0, "log10_rate_constant_per_second": {"r²SCAN+rVV10": [4.9, 7.2, 8.8], "rev-vdW-DF2": [5.7, 7.9, 9.3], "optB88-vdW": [4.9, 7.2, 8.8], "spread": [0.8, 0.7, 0.5]}}}, "fastest_reaction_by_r²SCAN+rVV10_at_250_C": {"equation": "CoCp₂ → C₁₀H₉Co* + H*, by C–H scission", "doubts": ["Some of these results are doubtful; see the notes after them."], "sort": "scission of one of its C–H bonds", "lengths_at_its_top_Å": {"C–H, parting": 1.6}, "bader_charge_of_the_gas's_atoms_at_its_end_e": -0.29, "reaction_energy_eV": {"r²SCAN+rVV10": -1.13, "rev-vdW-DF2": -0.85, "optB88-vdW": -0.84, "spread": "0.29 eV (26%)"}, "vibrations": "calculated", "log10_prefactor_per_second_at_250_C": 11.8, "notes_on_the_results": {"doubts": ["By r²SCAN+rVV10 at 250 °C its H could return within a second, so its rate holds only if that H is carried off.", "Its reaction energy is that of a lower form of the product, to which no way was calculated."]}}, "other_reactions": [{"equation": "CoCp₂ → Co(C₅H₅)* + C₅H₅*", "doubts": ["Some of these results are doubtful; see the notes after them."], "r²SCAN+rVV10": {"reaction_energy_eV": -1.71}, "notes_on_the_results": {"doubts": ["Its saddle is DFT's version of a proposed path's top, and wasn't joined to the reactants and the product, so a higher one may lie on the way.", "On its path the molecule comes near its periodic image, so the values include that contact."]}}, {"equation": "CoCp₂ → CoC₅H₅* + C₅H₅*", "no_result": "DFT followed it, but its top, its product or its rate was unsound, so its values are left out. As calculated it wasn't clearly faster than those that are given, though it might be."}]}, "SiOCH": {"cell": "1.45 nm², 109 atoms before the gas, 1×1 k-points and 540 eV", "whole_molecule": {"held_by": "no bond or hydrogen bond, going by distances", "shortest_distances_Å": {"its Co to the face's H": 2.72}, "bader_charge_of_the_bound_molecule_e": 0.03, "binding_energy_eV": {"r²SCAN+rVV10": -0.69, "rev-vdW-DF2": -0.6, "optB88-vdW": -0.83, "HSE06-D3(BJ)": -0.74, "spread": "0.23 eV (33%)"}, "vibrations": "calculated", "desorption": {"log10_prefactor_per_second_at_250_C": 17.1, "log10_rate_constant_per_second": {"r²SCAN+rVV10": [10.3, 11.6, 12.5], "rev-vdW-DF2": [11.4, 12.5, "at once"], "optB88-vdW": [8.7, 10.3, 11.4], "HSE06-D3(BJ)": [9.7, 11.2, 12.1], "spread": [2.7, 2.2, null]}}}, "fastest_reaction_by_r²SCAN+rVV10_at_250_C": {"equation": "O–H* + CoCp₂ → O–Co(C₅H₅)* + CpH", "doubts": ["Some of these results are doubtful; see the notes after them."], "sort": "exchange of its C₅H₅ with the face's O–H", "lengths_at_its_top_Å": {"O–H, parting": 0.97, "H–C, forming": 1.96, "Co–O, forming": 2.51}, "reaction_energy_with_the_by_product_in_the_gas_eV": {"r²SCAN+rVV10": 0.81, "rev-vdW-DF2": 1.31, "optB88-vdW": 1.03, "HSE06-D3(BJ)": 0.22, "spread": "1.09 eV (135%)"}, "the_same_with_the_product_settled_to_a_lower_form_which_the_rates_do_not_use_eV": {"r²SCAN+rVV10": 0.68, "rev-vdW-DF2": 1.2, "optB88-vdW": 0.87, "HSE06-D3(BJ)": 0.08, "spread": "1.12 eV (165%)"}, "desorption_barrier_of_the_by_product_eV": {"r²SCAN+rVV10": 1.24, "rev-vdW-DF2": 1.6, "optB88-vdW": 1.68, "HSE06-D3(BJ)": 0.57, "spread": "1.11 eV (90%)"}, "vibrations": "calculated", "log10_prefactor_per_second_at_250_C": 13.0, "notes_on_the_results": {"doubts": ["The total spin changes on its way, and that crossing wasn't calculated."]}}}}, "inhibitor_on_the_clean_surfaces": {"Cu(111)": {"cell": "0.88 nm², 64 atoms before the gas, 4×4 k-points and 540 eV", "whole_molecule": {"held_by": "no bond or hydrogen bond, going by distances", "shortest_distances_Å": {"its O to the face's Cu": 2.33}, "bader_charge_of_the_bound_molecule_e": -0.06, "binding_energy_eV": {"r²SCAN+rVV10": -0.81, "rev-vdW-DF2": -0.54, "optB88-vdW": -0.69, "spread": "0.27 eV (33%)"}, "vibrations": "calculated", "desorption": {"log10_prefactor_per_second_at_250_C": 16.5, "log10_rate_constant_per_second": {"r²SCAN+rVV10": [7.9, 9.5, 10.6], "rev-vdW-DF2": [11.1, 12.2, 12.8], "optB88-vdW": [9.3, 10.7, 11.6], "spread": [3.2, 2.7, 2.2]}}}, "fastest_reaction_by_r²SCAN+rVV10_at_250_C": {"equation": "Hacac → acac* + H*, by O–H scission", "doubts": ["Some of these results are doubtful; see the notes after them."], "sort": "scission of its O–H bond", "lengths_at_its_top_Å": {"O–H, parting": 1.39}, "bader_charge_of_the_gas's_atoms_at_its_end_e": -1.04, "reaction_energy_eV": {"r²SCAN+rVV10": -1.01, "rev-vdW-DF2": -0.4, "optB88-vdW": -0.54, "spread": "0.61 eV (60%)"}, "vibrations": "calculated", "log10_prefactor_per_second_at_250_C": 12.7, "notes_on_the_results": {"doubts": ["By r²SCAN+rVV10 at 250 °C its H could return within a second, so its rate holds only if that H is carried off.", "Its reaction energy is that of a lower form of the product, to which no way was calculated."]}}, "other_reactions": [{"equation": "Hacac → C₅H₇O₂* + H*, by C–H scission", "r²SCAN+rVV10": {"reaction_energy_eV": -0.78}}]}, "SiOCH": {"cell": "1.45 nm², 109 atoms before the gas, 1×1 k-points and 540 eV", "whole_molecule": {"held_by": "1 hydrogen bond between its O and the face's H", "shortest_distances_Å": {"its O to the face's H": 1.67}, "bader_charge_of_the_bound_molecule_e": 0.04, "binding_energy_eV": {"r²SCAN+rVV10": -0.84, "rev-vdW-DF2": -0.79, "optB88-vdW": -1.01, "HSE06-D3(BJ)": -0.89, "ωB97M-V": -0.87, "spread": "0.22 eV (26%)"}, "vibrations": "calculated", "desorption": {"log10_prefactor_per_second_at_250_C": 17.5, "log10_rate_constant_per_second": {"r²SCAN+rVV10": [8.8, 10.5, 11.6], "rev-vdW-DF2": [9.4, 11.0, 12.0], "optB88-vdW": [6.8, 8.9, 10.3], "HSE06-D3(BJ)": [8.2, 10.0, 11.2], "ωB97M-V": [8.5, 10.2, 11.4], "spread": [2.6, 2.1, 1.7]}}}, "fastest_reaction_by_r²SCAN+rVV10_at_250_C": {"equation": "OH* + Hacac → acac* + H₂O", "doubts": ["Its top is the highest structure on the lowest way through all that DFT's search calculated, and may be no true saddle.", "Some of these results are doubtful; see the notes after them."], "sort": "condensation of its O–H with the face's O–H group", "lengths_at_its_top_Å": {"O–H, parting": 2.33, "Si–O, parting": 2.37, "H–O, forming": 0.98, "Si–O, forming": 1.65}, "reaction_energy_with_the_by_product_in_the_gas_eV": {"r²SCAN+rVV10": 0.31, "rev-vdW-DF2": 0.36, "optB88-vdW": 0.1, "HSE06-D3(BJ)": 0.22, "ωB97M-V": 0.09, "spread": "0.27 eV (87%)"}, "the_same_with_the_product_settled_to_a_lower_form_which_the_rates_do_not_use_eV": {"r²SCAN+rVV10": 0.0, "rev-vdW-DF2": 0.05, "optB88-vdW": -0.13, "HSE06-D3(BJ)": -0.03, "ωB97M-V": -0.12, "spread": "0.18 eV"}, "desorption_barrier_of_the_by_product_eV": {"r²SCAN+rVV10": 0.28, "rev-vdW-DF2": 0.21, "optB88-vdW": 0.26, "HSE06-D3(BJ)": 0.23, "ωB97M-V": 0.26, "spread": "0.07 eV (25%)"}, "vibrations": "calculated", "log10_prefactor_per_second_at_250_C": 11.7, "notes_on_the_results": {"doubts": ["An approximate top stands in for its transition state, so its rate is rough."]}}, "other_reactions": [{"equation": "Hacac → acac* + H*, by O–H scission, opening one of the face's Si–O bonds", "r²SCAN+rVV10": {"reaction_energy_eV": -1.02}, "notes_on_the_results": {"doubts": ["A path with a saddle 0.10 eV lower was passed over, for its poorer product or its other stages."]}}]}}, "inhibitor_layers": {"Cu(111)": {"form": "a layer of C₅H₇O₂ from Hacac, held by O–Cu bonds (Hacac → C₅H₇O₂* + ½ H₂)", "molecules_in_the_cell": 4, "molecules_per_nm2": 2.7, "height_Å": 4.5, "bonds_to_the_face": {"O–Cu": {"for_each_molecule": 3.8, "mean_Å": 2.13}}, "share_of_the_face_hidden_from_above": 0.86, "widest_opening_from_above_Å": 1.4, "widest_opening_with_one_missing_Å": 4.9, "energy_of_adding_the_first_eV": {"r²SCAN+rVV10": -0.77, "rev-vdW-DF2": -0.24, "optB88-vdW": -0.4, "spread": "0.53 eV (69%)"}, "loss_by_H₂": {"equation": "C₅H₇O₂* + H₂ → Hacac + H*", "reaction_energy_with_the_by_product_in_the_gas_eV": {"r²SCAN+rVV10": 0.6, "rev-vdW-DF2": 0.32, "optB88-vdW": 0.67, "spread": "0.35 eV (58%)"}, "vibrations": "calculated", "log10_rate_per_molecule_per_second": {"r²SCAN+rVV10": [-2.1, -1.0, -0.3], "rev-vdW-DF2": [-2.7, -1.5, -0.7], "optB88-vdW": [-3.4, -2.1, -1.2], "spread": [1.3, 1.1, 0.9]}, "notes_on_the_results": {"doubts": ["This is of H₂'s binding. No bound state of the whole molecule was found."]}}}, "SiOCH": {"form": "a layer of C₅H₇O₂ from Hacac, held by O–Si bonds, in place of some of the face's OH (Hacac + OH* → C₅H₇O₂* + H₂O)", "doubts": ["Some of these results are doubtful; see the notes after them."], "molecules_in_the_cell": 1, "molecules_per_nm2": 0.7, "height_Å": 2.1, "bonds_to_the_face": {"O–Si": {"for_each_molecule": 2.0, "mean_Å": 1.8}}, "share_of_the_face_hidden_from_above": 0.25, "widest_opening_from_above_Å": 8.6, "face's_protons_left_in_the_cell": {"O–H": 1}, "energy_of_adding_the_first_eV": {"r²SCAN+rVV10": 0.0, "rev-vdW-DF2": 0.04, "optB88-vdW": -0.14, "HSE06-D3(BJ)": -0.03, "ωB97M-V": -0.12, "spread": "0.18 eV"}, "notes_on_the_results": {"doubts": ["By r²SCAN+rVV10 this form wouldn't be taken up in 100 s at 100 Pa and then stay for a second, between 100 and 300 °C, so the layer may not form.", "The layer that we call full hides 25% of the face, not counting the face's own groups, and has an opening 8.6 Å wide. Molecules in another form might fill that."]}}}, "precursor_on_a_full_layer": {"Cu(111)": {"cell": "1.48 nm², with 164 atoms in the slab and its layer, 2×2 k-points and a cutoff of 540 eV", "doubts": ["Some of these results are doubtful; see the notes after them."], "not_searched": ["The clean face's reaction CoCp₂ → CoC₅H₅* + C₅H₅* wasn't searched here.", "The products of an attack at the O that anchors the inhibitor, with a ligand going to the face's Cu didn't keep their bonds as DFT relaxed them."], "whole_molecule": {"held_by": "no bond or hydrogen bond, going by distances", "shortest_distances_Å": {"its C to the face's Cu": 2.44}, "height_of_its_Co_above_the_undisturbed_layer's_highest_heavy_atom_Å": 0.6, "bader_charge_of_the_bound_molecule_e": 0.1, "binding_energy_eV": {"r²SCAN+rVV10": -0.72, "rev-vdW-DF2": -0.66, "optB88-vdW": -0.91, "spread": "0.25 eV (35%)"}, "vibrations": "estimated", "desorption": {"log10_prefactor_per_second_at_250_C": 16.5, "log10_rate_constant_per_second": {"r²SCAN+rVV10": [9.2, 10.6, 11.5], "rev-vdW-DF2": [9.9, 11.2, 12.0], "optB88-vdW": [7.0, 8.8, 10.0], "spread": [2.9, 2.4, 2.0]}}}, "other_reactions": [{"equation": "CoCp₂ → C₁₀H₉Co* + H*, by C–H scission", "doubts": ["Some of these results are doubtful; see the notes after them."], "r²SCAN+rVV10": {"reaction_energy_eV": -0.15}, "notes_on_the_results": {"doubts": ["The search moved inhibitors by up to 2.6 Å across the face, and the energies include that. No barrier to those moves was calculated, so the layer may block more than this shows."]}}], "notes_on_the_results": {"doubts": ["The search moved inhibitors by up to 2.5 Å across the face, and the energies include that. No barrier to those moves was calculated, so the layer may block more than this shows."]}}, "SiOCH": "It wasn't calculated, since this layer isn't shown to stay at any of these temperatures, by any of the methods."}, "precursor_on_a_layer_with_one_molecule_missing": {"Cu(111)": {"cell": "1.48 nm², with 150 atoms in the slab and its layer, 2×2 k-points and a cutoff of 540 eV", "not_searched": ["The clean face's reaction CoCp₂ → CoC₅H₅* + C₅H₅* wasn't searched here.", "The products of an attack at the O that anchors the inhibitor, with a ligand going to the face's Cu didn't keep their bonds as DFT relaxed them."], "whole_molecule": {"held_by": "no bond or hydrogen bond, going by distances", "shortest_distances_Å": {"its C to the face's Cu": 2.64}, "height_of_its_Co_above_the_undisturbed_layer's_highest_heavy_atom_Å": 0.9, "bader_charge_of_the_bound_molecule_e": 0.2, "binding_energy_eV": {"r²SCAN+rVV10": -1.06, "rev-vdW-DF2": -1.04, "optB88-vdW": -1.25, "spread": "0.21 eV (20%)"}, "vibrations": "estimated", "desorption": {"log10_prefactor_per_second_at_250_C": 16.5, "log10_rate_constant_per_second": {"r²SCAN+rVV10": [5.2, 7.4, 8.8], "rev-vdW-DF2": [5.4, 7.5, 8.9], "optB88-vdW": [3.0, 5.6, 7.3], "spread": [2.4, 1.9, 1.6]}}}, "fastest_reaction_by_r²SCAN+rVV10_at_250_C": {"equation": "CoCp₂ → C₁₀H₉Co* + H*, by C–H scission", "doubts": ["Some of these results are doubtful; see the notes after them."], "sort": "scission of one of its C–H bonds", "lengths_at_its_top_Å": {"C–H, parting": 1.64}, "reaction_energy_eV": {"r²SCAN+rVV10": -0.78, "rev-vdW-DF2": -0.62, "optB88-vdW": -0.78, "spread": "0.16 eV (21%)"}, "vibrations": "estimated", "log10_prefactor_per_second_at_250_C": 10.7, "notes_on_the_results": {"doubts": ["By r²SCAN+rVV10 at 250 °C its H could return within a second, so its rate holds only if that H is carried off.", "The search moved inhibitors by up to 2.3 Å across the face, and the energies include that. No barrier to those moves was calculated, so the layer may block more than this shows."]}}, "other_reactions": [{"equation": "CoCp₂ → Co(C₅H₅)* + C₅H₅*", "doubts": ["Some of these results are doubtful; see the notes after them."], "r²SCAN+rVV10": {"reaction_energy_eV": -1.34}, "notes_on_the_results": {"doubts": ["Its saddle wasn't followed down to the reactants and the products.", "The search moved inhibitors by up to 2.8 Å across the face, and the energies include that. No barrier to those moves was calculated, so the layer may block more than this shows."]}}]}, "SiOCH": "It wasn't calculated, since this layer isn't shown to stay at any of these temperatures, by any of the methods."}, "comparison": {"about": "These are calculated steps on ideal slabs, and no forecast of whether or where a film grows, even where the methods agree. A rule that we built on such steps called 22 of 50 published cases of selective deposition rightly (44%), where always saying “no selectivity” gets 25. What follows comes from the same states as the rates above. The precursor's uptake is how often an empty site gains it for at least a second. Where the bound molecule stays that long, every collision is assumed to count, less any that a calculated saddle before that state turns back. Otherwise it's the collisions times the chance of its likeliest reaction that leaves its central atom there. It has a range where a product can fall back or carry that atom off, or where the whole molecule, if it ignored its neighbours, would fill most sites but leaves within a second, as the further step that uses that state up takes a second or no time. Where r²SCAN+rVV10 has a by-product leave within that second, its calculated exit is the further step, and gives no range. By our own criterion the inhibitor stays where a lone molecule takes the layer's form within 100 s at 100 Pa, and then can't return to the gas within a second. A form that loses an H to a metal, or an acidic one to a bare metallic nitride's N or a metal's adsorbed O (whose hop to the metal is assumed), stays instead unless it's over 0.2 eV uphill in free energy, with that H adsorbed or gone as H₂ at 0.1 Pa, and always where we lack the H's energy. The layer is then taken to be complete, unless heat removes one of its molecules, or takes one over the top of a scission on a metal (other than a β hydrogen's), within a second, which may only thin it, and the precursor then has no rate. Nor has it where a form that wouldn't last crosses such a top, or loses one of two fragments other than H, sooner than it returns to the gas. Otherwise, where no form stays the surface is taken to be clean, though a few molecules may still break there, and where only another form does, whose layer wasn't calculated, the precursor has no rate. A layer is full by our own cut-off on what a further molecule gains, and a missing molecule's site is as it was before the inhibitor came. Further bonds, cross-links and reactions of a molecule's leftover ligands are left out, and only a few sorts of loss were searched. A form that has given off a by-product is assumed not to return, though on a hydroxylated oxide it might, by taking a neighbouring OH's proton.", "the_inhibitor's_fate": {"Cu(111)": {"note": "These leave out its decomposition, which has no calculated rate.", "r²SCAN+rVV10": ["stays unless it decomposes", "stays unless it decomposes", "stays unless it decomposes"], "rev-vdW-DF2": ["doesn't stay", "doesn't stay", "doesn't stay"], "optB88-vdW": ["reacts too slowly to stay", "stays only if its by-product can't return", "doesn't stay"]}, "SiOCH": {"r²SCAN+rVV10": ["reacts too slowly to stay", "reacts too slowly to stay", "reacts too slowly to stay"], "rev-vdW-DF2": ["reacts too slowly to stay", "reacts too slowly to stay", "reacts too slowly to stay"], "optB88-vdW": ["reacts too slowly to stay", "reacts too slowly to stay", "reacts too slowly to stay"], "HSE06-D3(BJ)": ["reacts too slowly to stay", "reacts too slowly to stay", "reacts too slowly to stay"], "ωB97M-V": ["reacts too slowly to stay", "reacts too slowly to stay", "reacts too slowly to stay"]}}, "log10_of_the_precursor's_uptake_on_Cu(111)_over_that_on_SiOCH": {"without the inhibitor": {"r²SCAN+rVV10": [7.7, 6.0, 4.8], "rev-vdW-DF2": [10.5, 7.4, 5.4], "optB88-vdW": [6.9, 4.5, 3.0], "spread": [3.6, 2.9, 2.4]}}, "at_250_C": {"the inhibitor": "By r²SCAN+rVV10, on Cu(111) the inhibitor stays unless it decomposes, and on SiOCH it reacts too slowly to stay. On Cu(111) the layer's form lasts only if the H that it loses is carried off. On Cu(111) H₂ removes a better-held molecule of the layer in about 10^1 s (C₅H₇O₂* + H₂ → Hacac + H*, +0.6 eV). What that leaves can differ from the calculated gap. On Cu(111) no rate is given for the layer's loss by heat. On SiOCH the inhibitor would react in about 10^4.7 s, so a longer dose or a slightly lower barrier would leave some of it. On SiOCH the inhibitor's own barrier is rough, as its top is no saddle. By rev-vdW-DF2, on Cu(111) it doesn't stay.", "without the inhibitor": "By r²SCAN+rVV10, on Cu(111) the precursor is taken up by reacting (CoCp₂ → C₁₀H₉Co* + H*, by C–H scission), at about 10^1 s⁻¹. On Cu(111) that holds only if the H that it loses doesn't return. On SiOCH the precursor is taken up by reacting (O–H* + CoCp₂ → O–Co(C₅H₅)* + CpH), at about 10^-5 s⁻¹. Its calculated uptake is at least tenfold faster on Cu(111) by all 3 methods."}}, "run_times": {"about": "Measured hours of all the calculations that this pair draws on, most of which other records share. A card is a GPU.", "programs": ["dft", "dft", "PET-MAD-S 1.6.0", "dft-python", "simple-dftd3 1.7"], "r²SCAN+rVV10": {"core_hours": 2644.17, "card_hours": 0.27}, "rev-vdW-DF2": {"core_hours": 138.92}, "optB88-vdW": {"core_hours": 152.62}, "HSE06-D3(BJ)": {"core_hours": 29.23, "card_hours": 0.05}, "ωB97M-V": {"core_hours": 44.57, "card_hours": 0.12}, "searches, and other runs": {"core_hours": 592.12, "card_hours": 0.23}}}